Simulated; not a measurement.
{"formula": "FeCoAl2", "space_group": "P4/mmm", "property": "plasma frequency and Fermi velocity", "method": {"name": "r²SCAN", "program": "The DFT code and BoltzTraP2 26.3.1", "known_error": "In our tests on 28 metals, its plasma frequencies missed the measured ones by 13% in the median and were mostly too high, most of all in the magnets Fe and FeSn, at 1.7 and 2.6 times the measured."}, "notes": ["BoltzTraP2 interpolated the bands from 385 irreducible k-points. The sums over the Fermi surface are at 300 K, without spin–orbit coupling. The plasma frequency is Drude's, unscreened. All electrons are taken to have one mean free path λ, which isn't calculated. Correlations that make electrons heavier are left out.", "These are the figures of the magnetic order that is given, and can change much with that order.", "The remaining notes are on the crystal's structure and ground state.", "r²SCAN puts the magnetic metals Cr, Fe and Co too low in energy beside many of their compounds, so one that has been made can seem unstable, most of all where that element is among its competing phases.", "r²SCAN can give a metal moments that are too large, or that the real one lacks, and can choose the wrong order."], "caution": "The crystal's structure or ground state is in some doubt; see the notes after the results.", "structure": {"cell": {"a": 4.066, "c": 2.848}, "sites": [["Fe", "1a", 0, 0, 0], ["Co", "1c", 0.5, 0.5, 0], ["Al", "2e", 0, 0.5, 0.5]], "relaxed_in": "r²SCAN", "starting_structure": "a calculated one from the Open Quantum Materials Database"}, "values": {"plasma_frequency_eV": 4.63, "rms_fermi_velocity_1e5_m_per_s": 4.72, "resistivity_times_mean_free_path_1e-16_ohm_m2": 11.4, "lowest_plasma_frequency_eV": 4.38, "highest_plasma_frequency_eV": 5.09, "resistivity_times_mean_free_path_along_best_axis_1e-16_ohm_m2": 8.99, "resistivity_times_mean_free_path_along_worst_axis_1e-16_ohm_m2": 13.2, "spin_polarisation_of_current_percent": -18}, "ground_state": {"method": "r²SCAN", "program": "dft", "energy_above_hull_meV_per_atom": 44, "magnetic_order": "ferrimagnetic"}, "notes_on_the_results": {"notes": ["The plasma frequency is 4.38 eV in the ab plane and 5.09 along c, with a root mean square of 4.63.", "The resistivity times λ is 13.2 × 10⁻¹⁶ Ω m² in the ab plane and 8.99 along c, with a harmonic mean of 11.4.", "The mean plasma frequency is 2.96 eV for the majority spin and 3.56 eV for the minority spin, which add in squares. In these sums the two spins have 0.10 and 0.34 states per eV and atom, with root-mean-square velocities of 6.45 and 4.10 × 10⁵ m/s. With one relaxation time, the current's spin polarisation is 18%, in favour of the minority spin.", "The remaining notes are on the crystal's structure and ground state.", "Another structure of this formula, one built by analogy with a form of CoNiAl₂, in space group P4/mmm too but with its atoms arranged differently, lies 29 meV per atom below the crystal."]}, "run_times": {"this_property": ["r²SCAN single point with band energies, 3 runs (4 atoms, 4,536 k-points, spin-polarised): from 9 s (bands at 150 k-points) to 13 s (bands at 385 k-points) on 16 vCPUs (AMD EPYC), summing to 32 s.", "BoltzTraP2, band interpolation and Boltzmann transport, 2 runs (4 atoms, 7 bands): 14 s (150 irreducible k-points) and 14 s (385 irreducible k-points) on 4 vCPUs (Intel Xeon).", "Together these used 10 vCPU-minutes."]}}